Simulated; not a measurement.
{"formula": "PdAu3Ga2", "space_group": "C2/m", "property": "orbital make-up of the electronic states", "method": {"name": "r²SCAN, with Löwdin's projections of the states", "program": "our DFT code", "known_error": "In our tests on 61 crystals, our DFT code and VASP agreed within 0.05 eV on a centre and 1 point on a share nine times in ten, but another choice of orbitals often changes a share by 10 to 60% of itself, and typically moves a centre by 0.1 eV, or by 0.3 for an early metal's d and 0.7 for a metal's p."}, "notes": ["Our DFT code projects the states on free atoms' orbitals, made orthogonal by Löwdin's method, and our own script averages over energy, so counts and shares are approximate.", "A shell's centre is the mean energy of the middle 80% of its filled states, over all its element's atoms, and its marks are the means around their 10% and 90% points. Its count includes its share of the bonds, so a formally empty shell has one too.", "Energies are from the Fermi level, and states are counted down to −12 eV, or −17 for Ga 4s and Ga 4p. A shell may have gaps between its marks, so its centre is a mean and needn't be a level. Weight in a distant band can pull a mark far out, and the centre too.", "Densities of states are of both spins, and are converged to about 5%, except beside narrow peaks and in dips. Those at the Fermi level are averaged over about 0.1 eV, so beside a steep edge they take in its tail.", "The rest of the states lies in shells that aren't named, such as most elements' outer s, or in no orbital, as between the atoms. Most metals' empty p shells aren't projected on, so their neighbours' counts and shares take in part of that weight.", "These states are calculated without spin–orbit coupling, which would split Au 5d."], "values": {"filled_shells": {"Pd 4d": {"electrons_per_atom": 9.3, "centre_eV": -3.55, "lower_mark_eV": -5.4, "upper_mark_eV": -2.1}, "Au 5d": {"electrons_per_atom": 9.7, "centre_eV": -4.73, "lower_mark_eV": -6.5, "upper_mark_eV": -2.8}, "Ga 4s": {"electrons_per_atom": 1.2, "centre_eV": -6.96, "lower_mark_eV": -9.9, "upper_mark_eV": -1.3}, "Ga 4p": {"electrons_per_atom": 2.2, "centre_eV": -4.28, "lower_mark_eV": -8.4, "upper_mark_eV": -0.7}}, "states_at_the_fermi_level_per_eV_per_atom": 0.26, "mean_states_per_eV_per_atom_in_ranges_from_the_fermi_level": {"−1.5 to 0 eV": 0.33, "−0.3 to 0 eV": 0.32, "0 to 0.3 eV": 0.24, "0 to 1.5 eV": 0.28}, "shares_at_the_fermi_level_percent": {"Ga 4p": 36, "Au 5d": 16, "Ga 4s": 14, "Pd 4d": 12, "the rest": 23}, "states_at_the_fermi_level_per_eV_per_atom_of_its_element": {"Pd 4d": 0.19, "Au 5d": 0.084, "Ga 4s": 0.11, "Ga 4p": 0.28}}, "structure": {"cell": {"a": 13.307, "b": 3.758, "c": 9.36, "beta": 121.23}, "sites": [["Pd", "4i", 0.1316, 0, 0.067], ["Au", "4i", 0.0253, 0, 0.3421], ["Au", "4i", 0.2934, 0, 0.6351], ["Au", "4i", 0.3728, 0, 0.3787], ["Ga", "4i", 0.2131, 0, 0.8643], ["Ga", "4i", 0.4906, 0, 0.1319]], "relaxed_in": "r²SCAN", "starting_structure": "a calculated one from the Alexandria database"}, "ground_state": {"method": "r²SCAN", "program": "our DFT code", "energy_above_hull_meV_per_atom": 72, "magnetic_order": "none"}, "notes_on_the_results": {"notes": ["Within 1.5 eV of the Fermi level the density of states, per eV and atom and averaged over about 0.1 eV, is highest (0.39) at −1.35 eV. Within 1.5 eV of the Fermi level it is lowest (0.24) at +0.25 eV."]}, "run_times": {"this_property": ["Our DFT code, r²SCAN single point with density of states (12 atoms, 10×10×10 k-mesh, 19×19×19 k-mesh for the density of states): 6.4 min on 16 vCPUs (Intel Xeon)."]}}